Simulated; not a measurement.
{"formula": "AgMnPuO6", "space_group": "P-31c", "property": "magnetic ground state among collinear orders", "method": {"name": "r²SCAN", "program": "dft", "known_error": "On compounds of Ce, Yb and the actinides in our tests, it told rightly whether a magnet has a net moment or is an antiferromagnet in 29 of 41, and gave moments to 30 of 43 that have no magnetic order."}, "notes": ["The moments are spins alone, and a site's is that within a sphere whose radius is about 0.4 of its atom's shortest bond.", "The values with spin–orbit coupling rest on a further run, with no atom moved and the spins started along c. All the others leave it out. A small change in an actinide's spin doesn't show that the coupling matters little.", "A partly filled 5f shell has several states in r²SCAN, and a calculation can end in one that is up to 0.1 eV per atom above the lowest, with another gap and another ranking of the magnetic orders.", "The moments on plutonium are the spins alone, without the orbital moment, which opposes the spin and is usually as large or larger. The real moments on plutonium, and their order, may be quite different, or they may vanish.", "r²SCAN puts the filled 5f levels of plutonium too high and the empty ones too low, so the real gap may be much wider than r²SCAN's, as it was by 1.5 to 2 eV in our tests of three dioxides.", "With spin–orbit coupling a gap in r²SCAN is usually too narrow, so it needn't be nearer the real one than the gap without."], "caution": "Some of these results are doubtful; see the notes after them.", "structure": {"cell": {"a": 5.194, "c": 9.823}, "sites": [["Ag", "2b", 0, 0, 0], ["Mn", "2c", "1/3", "2/3", 0.25], ["Pu", "2d", "2/3", "1/3", 0.25], ["O", "12i", 0.0167, 0.3726, 0.1442]], "relaxed_in": "r²SCAN", "starting_structure": "a calculated one from the Alexandria database"}, "values": {"magnetic_order": "ferromagnetic", "kind_of_order_is_decided_in_this_method": true, "net_moment_μB_per_formula_unit": 4.0, "magnetisation_T": 0.41, "site_moments_μB": {"Ag": -0.05, "Mn": 2.4, "Pu": 1.4, "O": -0.06}, "with_spin_orbit": {"sizes_of_spin_moments_μB": {"Mn": 2.41, "Pu": 1.23}, "net_spin_moment_μB_per_formula_unit": 3.93}, "without_it_on_the_same_k_points": {"sizes_of_spin_moments_μB": {"Mn": 2.4, "Pu": 1.4}, "net_spin_moment_μB_per_formula_unit": 4.0}, "list_of_orders": [{"order": "parallel spins", "energy_meV_per_magnetic_atom": 0}, {"order": "spins opposed in none of the Mn–Pu pairs at 3.00 Å and half at 4.91 Å", "energy_meV_per_magnetic_atom": 1.3}, {"order": "spins opposed in none of the Mn–Pu pairs at 3.00 Å and all at 4.91 Å", "energy_meV_per_magnetic_atom": 2.5}, {"order": "spins opposed in 1/3 of the Mn–Pu pairs at 3.00 Å and all at 4.91 Å", "energy_meV_per_magnetic_atom": 16.0}, {"order": "spins opposed in all of the Mn–Pu pairs at 3.00 Å and none at 4.91 Å", "energy_meV_per_magnetic_atom": 42}, {"order": "Mn opposed to Pu (spins opposed in all of the Mn–Pu pairs at 3.00 Å and all at 4.91 Å) (1.1 μB on Pu)", "energy_meV_per_magnetic_atom": 46}]}, "ground_state": {"method": "r²SCAN", "program": "dft", "energy_above_hull_meV_per_atom": 96}, "notes_on_the_results": {"notes": ["By their coarse meshes of k-points, the list's energies can be several meV off.", "This is the lowest state found from 21 collinear starts. The list's distances and energies, per Mn or Pu atom, are from rougher runs with fewer k-points, on the structure relaxed from parallel spins. With the full k-points, and relaxed only where that promised a gain, the best other state lies 1.3 meV per Mn or Pu atom higher. The list leaves out further states, from +16.1 up."]}}